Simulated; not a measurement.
{"formula": "MnTeS", "space_group": "P2/m", "property": "Bader charges", "method": {"name": "r²SCAN+rVV10, with Bader's analysis of the density", "program": "our DFT code", "known_error": "In our tests on over 100 crystals, our DFT code's and VASP's mean charges of an element differed by 0.01 e in the median, and by about 0.3 e at most, in perchlorates, where our DFT code's match a calculation with all the electrons."}, "notes": ["Sites are numbered by element in the order of the structure's list, and are given only where an element's atoms differ by 0.05 e or more.", "A Bader charge is not an oxidation state: in a salt it's usually smaller, and in an alloy it also counts how the atoms share the space.", "Our own script averages the atoms' charges, and gives any maximum of the density on a bond between two like atoms of a non-metal or metalloid to those atoms.", "Electrons between the atoms, as in an electride, count as an atom's unless the density has a maximum there.", "The values leave out spin–orbit coupling.", "The remaining notes are on the crystal's structure and ground state.", "Without a U, r²SCAN+rVV10 can turn an insulating sulfide or selenide with moments into a metal, as r²SCAN did GaV₄S₈ in our tests, though most such metals had no gap in HSE06 either.", "r²SCAN+rVV10 can give a metal moments that are too large, or that the real one lacks, and can choose the wrong order.", "r²SCAN's large moments on Mn made several metals' volumes over 5% too large in our tests."], "values": {"mean_charges_e": {"Mn": 1.09, "Te": -0.25, "S": -0.84}, "charges_of_unlike_sites_e": {"Mn1": 1.19, "Mn2": 0.99}, "mean_basin_volumes_Å3": {"Mn": 10.7, "Te": 31.8, "S": 23.7}}, "structure": {"cell": {"a": 6.058, "b": 3.436, "c": 6.359, "beta": 92.54}, "sites": [["Mn", "1a", 0, 0, 0], ["Mn", "1f", 0, 0.5, 0.5], ["Te", "2m", 0.2994, 0, 0.6789], ["S", "2n", 0.1898, 0.5, 0.1835]], "relaxed_in": "r²SCAN+rVV10", "starting_structure": "a calculated one from the Alexandria database"}, "ground_state": {"method": "r²SCAN+rVV10", "program": "our DFT code", "energy_above_hull_meV_per_atom": 139, "magnetic_order": "ferromagnetic"}, "notes_on_the_results": {"notes": ["The remaining notes are on the crystal's structure and ground state.", "The crystal's relaxation began in space group C2/m with 6 atoms in the primitive cell, and didn't keep that symmetry.", "Another structure of this formula, one built by analogy with a form of ReTeS, in space group F-43m, lies 24 meV per atom below the crystal."]}, "run_times": {"this_property": ["Our DFT code, r²SCAN+rVV10 single point with Bader charges (12 atoms, 320 k-points, spin-polarised): 73 s on 16 vCPUs (AMD EPYC)."]}}